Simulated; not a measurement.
{"formula": "Ga4Cr2O9", "space_group": "P-3c1", "property": "electronic permittivity and Born charges", "method": {"name": "HSE06 perturbation theory, with the ions held, on the structure from r²SCAN+U (U = 1 eV on Cr), in its magnetic order and averaged over that order's domains", "program": "dft", "known_error": "In our tests of HSE06 on 15 magnetic insulators, beside four in which it gave no value or didn't finish, the electronic permittivity was typically 6% from the measured one, and no crystal's mean error was much over 10%, except in two compounds of Eu, whose values were 20 and 51% too high."}, "notes": ["The indices and the reflectance, at normal incidence, hold well below the gap and above the vibrations, and the polarisability is by Clausius and Mossotti's relation. A single permittivity is a mean over directions, and the single index and the reflectance follow from the mean electronic permittivity. The principal indices are listed lowest first, and the birefringence is their spread.", "Tensors have x along a and y in the plane of a and b, and a Born tensor is that of the atom at its site's listed position, with a row for each direction of the field. An element's sites are numbered in the structure's order.", "The structure's stability wasn't tested in HSE06.", "The remaining notes are on the crystal's structure and ground state.", "In our tests on oxides, the gap in r²SCAN with a U missed measured ones by 0.5 eV on average, and was about as often too wide as too narrow.", "r²SCAN+U can choose the wrong magnetic order, or give one to a crystal that really has none."], "structure": {"cell": {"a": 4.99, "c": 13.472}, "sites": [["Ga", "4d", "1/3", "2/3", 0.0229], ["Ga", "4d", "1/3", "2/3", 0.3151], ["Cr", "4c", 0, 0, 0.1506], ["O", "6f", 0.3066, 0, 0.25], ["O", "12g", 0.03, 0.3633, 0.9168]], "relaxed_in": "r²SCAN+U (U = 1 eV on Cr)", "starting_structure": "a calculated one from the Alexandria database"}, "values": {"electronic_permittivity": 4.27, "refractive_index": 2.07, "principal_refractive_indices": [2.054, 2.072, 2.072], "birefringence": 0.019, "reflectance_below_the_gap": 0.121, "electronic_polarisability_Å3_per_formula_unit": 18.1, "electronic_permittivity_tensor": [[4.29, 0, 0], [0, 4.29, 0], [0, 0, 4.22]], "born_charges_e": [{"site": "Ga1", "mean": 3.47, "tensor": [[3.38, -0.05, 0], [0.05, 3.38, 0], [0, 0, 3.65]]}, {"site": "Ga2", "mean": 3.35, "tensor": [[3.48, -0.18, 0], [0.18, 3.48, 0], [0, 0, 3.08]]}, {"site": "Cr", "mean": 3.13, "tensor": [[3.13, 0.08, 0], [-0.08, 3.13, 0], [0, 0, 3.14]]}, {"site": "O1", "mean": -2.16, "tensor": [[-2.57, 0, 0], [0, -1.76, 0.4], [0, 0.54, -2.15]]}, {"site": "O2", "mean": -2.24, "tensor": [[-2.04, 0.09, 0.43], [0.07, -2.45, -0.41], [0.56, -0.46, -2.22]]}]}, "ground_state": {"method": "r²SCAN+U", "program": "dft", "energy_above_hull_meV_per_atom": 23, "magnetic_order": "antiferromagnetic"}, "run_times": {"this_property": ["HSE06 single point (60 atoms, 6 k-points, spin-polarised): 73 s on 16 vCPUs (AMD EPYC).", "HSE06 DFPT permittivity and Born charges with their ground state (60 atoms, 6 k-points, further k-points of its own for the field's response, spin-polarised): 19 min on 32 vCPUs (Intel Xeon).", "Together these used 11 vCPU-hours."]}}